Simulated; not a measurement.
{"formula": "YTi6Ge4", "space_group": "R-3m", "property": "a calculation that gave no result", "of": {"calculation": "magnetocrystalline anisotropy", "settings": {"functional": "r2SCAN", "self-consistent": false}}, "method": {"name": "magnetocrystalline anisotropy, for the crystal as relaxed in r²SCAN", "program": "dft"}, "notes": ["The remaining notes are on the crystal's structure and ground state.", "r²SCAN can give a metal moments that are too large, or that the real one lacks, and can choose the wrong order."], "structure": {"cell": {"a": 5.583, "c": 21.337}, "sites": [["Y", "3a", 0, 0, 0], ["Ti", "18h", 0.1644, 0.8356, 0.4359], ["Ge", "6c", 0, 0, 0.1298], ["Ge", "6c", 0, 0, 0.3328]], "relaxed_in": "r²SCAN", "starting_structure": "a calculated one from the Open Quantum Materials Database"}, "ground_state": {"method": "r²SCAN", "program": "dft", "energy_above_hull_meV_per_atom": 100, "magnetic_order": "ferromagnetic"}, "notes_on_the_results": {"notes": ["The anisotropy is not settled, since the spins' response to spin–orbit coupling could not be solved."]}, "run_times": {"this_calculation": ["r²SCAN single point with force-theorem magnetic anisotropy, stopped by an error (11 atoms, 196 k-points, spin-polarised): 47 s on 16 vCPUs (Intel Xeon)."]}}